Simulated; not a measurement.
{"formula": "In3CrF6", "space_group": "R-3", "property": "Raman spectrum", "method": {"name": "harmonic modes at Γ, from force constants by displacements in r²SCAN+U, and Raman tensors by perturbation theory in PBEsol, with Placzek's formula for a powder's areas at 532 nm and 300 K, off resonance", "program": "The DFT code, with our own scripts for the modes, their symmetries and their areas", "known_error": "In our tests on 11 magnets with a gap, ten of them with a U, half of 62 measured Raman lines were met within 1.2%, and nine in ten within 3.8%."}, "notes": ["Strongest means of largest area. Widths aren't calculated, and a narrow line may stand taller.", "At third order the DFT code takes a magnet only in a GGA without a U, whose gap is usually far too narrow, and the response may then be several times too large. So the lines' areas, the permittivity and any longitudinal frequency are unsettled, and nothing that rests on them counts as a value.", "Only a few kinds of bond are examined in naming a mode's motion, so it may also stretch others.", "Scattering by magnons is left out.", "The remaining notes are on the crystal's structure and ground state.", "In our tests on five chlorides and bromides, the gap in r²SCAN with a U was up to 1.5 eV too narrow. We have tested no fluoride, whose gap may be several eV too narrow.", "r²SCAN+U can choose the wrong magnetic order, or give one to a crystal that really has none."], "caution": "Some of these results are doubtful; see the notes after them.", "structure": {"cell": {"a": 8.914, "c": 14.353}, "sites": [["In", "18f", 0.0294, 0.2395, 0.2502], ["Cr", "3a", 0, 0, 0], ["Cr", "3b", 0, 0, 0.5], ["F", "18f", 0.0898, 0.2071, 0.5738], ["F", "18f", 0.0991, 0.8951, 0.9223]], "relaxed_in": "r²SCAN+U (U = 1 eV on Cr)", "starting_structure": "a calculated one from the Alexandria database"}, "values": {"lines_allowed_by_symmetry": 18, "strongest_line_cm-1": null, "strongest_line_percent_of_area": null, "strongest_line_efficiency_1e-9_per_cm_per_sr": null, "total_efficiency_1e-9_per_cm_per_sr": null, "lines": [{"frequency_cm-1": 34, "symmetry": "Eg", "area_percent_of_strongest": null, "kinetic_energy_and_motion": "In 94%"}, {"frequency_cm-1": 44, "symmetry": "Ag", "area_percent_of_strongest": null, "kinetic_energy_and_motion": "In 97%"}, {"frequency_cm-1": 61, "symmetry": "Eg", "area_percent_of_strongest": null, "kinetic_energy_and_motion": "In 88%"}, {"frequency_cm-1": 76, "symmetry": "Ag", "area_percent_of_strongest": null, "kinetic_energy_and_motion": "In 88%"}, {"frequency_cm-1": 93, "symmetry": "Ag", "area_percent_of_strongest": null, "kinetic_energy_and_motion": "In 61%, F 39%"}, {"frequency_cm-1": 94, "symmetry": "Eg", "area_percent_of_strongest": null, "kinetic_energy_and_motion": "F 82%, In 18%; turns CrF₆ groups"}, {"frequency_cm-1": 100, "symmetry": "Eg", "area_percent_of_strongest": null, "kinetic_energy_and_motion": "In 55%, F 45%"}, {"frequency_cm-1": 136, "symmetry": "Eg", "area_percent_of_strongest": null, "kinetic_energy_and_motion": "F 58%, In 42%"}, {"frequency_cm-1": 138, "symmetry": "Ag", "area_percent_of_strongest": null, "kinetic_energy_and_motion": "F 64%, In 36%; turns CrF₆ groups"}, {"frequency_cm-1": 160, "symmetry": "Ag", "area_percent_of_strongest": null, "kinetic_energy_and_motion": "F 85%, In 15%; turns CrF₆ groups"}, {"frequency_cm-1": 202, "symmetry": "Ag", "area_percent_of_strongest": null, "kinetic_energy_and_motion": "F 99%; bends CrF₆ groups"}, {"frequency_cm-1": 236, "symmetry": "Ag", "area_percent_of_strongest": null, "kinetic_energy_and_motion": "F 98%; bends CrF₆ groups"}, {"frequency_cm-1": 237, "symmetry": "Eg", "area_percent_of_strongest": null, "kinetic_energy_and_motion": "F 97%; bends CrF₆ groups"}, {"frequency_cm-1": 254, "symmetry": "Eg", "area_percent_of_strongest": null, "kinetic_energy_and_motion": "F 99%; bends CrF₆ groups"}, {"frequency_cm-1": 394, "symmetry": "Eg", "area_percent_of_strongest": null, "kinetic_energy_and_motion": "F 100%; stretches Cr–F antisymmetrically"}, {"frequency_cm-1": 411, "symmetry": "Eg", "area_percent_of_strongest": null, "kinetic_energy_and_motion": "F 100%; stretches Cr–F antisymmetrically"}, {"frequency_cm-1": 495, "symmetry": "Ag", "area_percent_of_strongest": null, "kinetic_energy_and_motion": "F 100%; stretches Cr–F symmetrically"}, {"frequency_cm-1": 503, "symmetry": "Ag", "area_percent_of_strongest": null, "kinetic_energy_and_motion": "F 100%; stretches Cr–F symmetrically"}], "optical_modes_by_where_symmetry_allows_them": {"Raman": "9Ag + 9Eg", "infrared": "10Au + 10Eu"}, "mean_electronic_permittivity_in_PBEsol": null}, "ground_state": {"method": "r²SCAN+U", "program": "dft", "energy_above_hull_meV_per_atom": 20, "magnetic_order": "ferromagnetic", "kind_of_order_is_decided_in_this_method": false}, "notes_on_the_results": {"notes": ["Its lines under 50 cm⁻¹ aren't counted among the strongest, in the shares or in the efficiencies. They lie close to the laser's own line, and their areas go nearly as the inverse square of an unsure frequency. As calculated, and in percent of the strongest line above 50 cm⁻¹, those areas are 531 at 34 and 109 at 44 cm⁻¹.", "By the unsettled areas, the line of largest area above 50 cm⁻¹, at 495 cm⁻¹ and of symmetry Ag, has an efficiency of 3823 × 10⁻⁹ per cm and steradian, and 27% of the area of all the lines above 50 cm⁻¹. Together, they have 14247 × 10⁻⁹ per cm and steradian.", "The line at 76 cm⁻¹ is 69% as strong as the strongest, so the calculation's error could make them change places.", "In the vibration at 495 cm⁻¹, with the largest move of an atom taken as 0.1 Å, the first-order changes of length include +0.06 to +0.10 Å for Cr–F (1.92 to 1.93 Å long) and −0.08 to −0.03 Å for In–F (2.30 to 2.74 Å long, and changing most at 2.30).", "For the three strongest lines above 50 cm⁻¹ by the unsettled areas, the sites with at least 15% of the kinetic energy are: F2 (71%) and F1 (28%) in the Ag line at 495 cm⁻¹; In (88%) in the Ag line at 76 cm⁻¹; F1 (72%) and F2 (28%) in the Ag line at 503 cm⁻¹. An element's sites are numbered in the structure's order.", "With a least direct gap of only 1.26 eV in PBEsol, the Raman strengths are rough, and in our test a gap of 1.2 eV gave ZnO the wrong strongest line. They grow fast as a gap narrows, so any error in the gap shows in them, and a laser of 2.33 eV that is near the real gap, or above it, gives other strengths, by resonance.", "A separate calculation of its harmonic spectrum, by frozen waves, found no imaginary mode at its own wavevectors.", "The remaining notes are on the crystal's structure and ground state.", "The magnetic order is undecided, since the lowest states are too close to rank with confidence.", "The gap depends on the order: in r²SCAN+U and on the same k-points, another state, with opposed spins and no net moment, has a gap that is 0.18 eV wider."]}, "run_times": {"this_property": ["r²SCAN+U finite-difference Γ-point phonons with their ground state (20 atoms, 50 k-points, spin-polarised): 3.5 min on 16 vCPUs (AMD EPYC).", "PBEsol single point (20 atoms, 32 k-points, spin-polarised): 14 s on 4 vCPUs (Intel Xeon).", "PBEsol single point (20 atoms, 162 k-points, spin-polarised): 10 s on 16 vCPUs (Intel Xeon).", "PBEsol DFPT Raman tensors and χ⁽²⁾ with their ground state (20 atoms, 4×4×4 k-mesh, 8×8×8 k-mesh for the field's response in a reduced basis, spin-polarised): 68 min on 32 vCPUs (Intel Xeon).", "PBEsol single point with band energies, 2 runs (20 atoms, 162 k-points, spin-polarised): 26 s (bands at 25 k-points) and 28 s (bands at 53 k-points) on 16 vCPUs (Intel Xeon).", "Together these used 37 vCPU-hours."]}}